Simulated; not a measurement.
{"property": "core-level binding energies and their shifts (XPS)", "surface": "amorphous Si₃N₄ with 4.3 F and 4.3 NH per nm²", "species": "HBr (hydrogen bromide), after a reaction on the surface. It is split into Br (with no bond to the surface) and H (bonded to the surface's N). Within the adsorbate 1 Br–H bond opened.", "structure_from": "r²SCAN+rVV10 in our DFT code relaxed it, after a search with a learned potential. That search was for the whole adsorbate and met this product on the way, so other products may lie lower, and the barrier to it wasn't calculated. In that functional it lies at -0.61 eV from the clean slab and the free adsorbate.", "series": ["Core levels of the products of the adsorption of the hydrogen halides on amorphous Si₃N₄ with 4.3 F and 4.3 NH per nm², changing the halogen"], "slab": "The slab was cut from a glass that learned NEP potentials quenched from the melt, and that r²SCAN+rVV10 relaxed to zero stress. Its lower part is held, and the cut bonds there are capped with H. The learned PET-MAD-S 1.6 annealed both the glass and the slab's top, and r²SCAN+rVV10 then chose among several forms. Here its cell has 31 Si, 41 N, 19 H, 5 F and Br in all, on 1.16 nm², which makes 0.86 of the added species per nm². This is one patch of 1.2 nm² of one glass, whose sites differ from each other and from other patches'. Its top has tetrahedra that share an edge, which may be unusually reactive. The clean face is metastable, as a rearranged form of a slab of 95 atoms lies about 1.7 eV lower in r²SCAN+rVV10.", "definition": "A binding energy is the energy that takes one electron out of that atom's core shell, with the other electrons relaxed and the nuclei held, as in the main line of an X-ray photoelectron spectrum (XPS). It counts from the clean face's vacuum level, with the substrate's own lines held where they are on the clean face, as spectra are aligned in practice. A measured spectrum counts from the sample's Fermi level, and so lies several eV lower, so it's the distances between the lines here, the substrate's included, that compare with one. A shift is this line less the other, so that a positive one is a higher binding energy. Its initial-state part is the change in the depth of the shell's Kohn–Sham level without a hole, and its final-state part is the rest, which is negative where the hole is better screened. Satellites, multiplets and vibrations are left out.", "method": "Plane-wave PAW DFT in VASP 6.6.1, in r²SCAN, HSE06 and PBEsol, all on that one structure, with a cutoff of 450 eV, real-space projectors, Gaussian smearing of 0.05 eV, the Γ point, and the Coulomb kernel cut off across the vacuum. The PAW files are Si_GW, N_GW, H, F and Br_GW. Each energy is the difference of two self-consistent total energies, with and without the hole (ΔSCF). The hole is spherical and has no spin, and the rest of the core is frozen. The runs have no spin. The electron leaves the slab. Our own classical correction turns the thin slab, with a hole in every cell, into a thick solid with one hole. It treats the hole as a charge in a layered dielectric (after Komsa and Pasquarello, Phys. Rev. Lett. 110, 095505, 2013), whose permittivity is the slab's own answer to a field in r²SCAN. With a hole the bands' fillings are held, with few or no empty bands, so VASP's warnings of too few bands and of their order are expected. The energy is minimised until a step gains under 3 meV, or for at most 16 steps (twice, if those still gain over 30), in PBEsol from the ground state's orbitals, and then in each other functional from the last one's. That aims at the state which grows out of the ground state, though where the hole pulls an empty level down, electrons can drift into it. Charges are Bader's, from critic2, and count the hole's own. They're only a rough guide to a shift, since a hole makes its atom's basin swell, and the border between two atoms of one element moves easily. So a species' gain of Bader electrons overstates what the hole draws from the slab, most of all where its atom is bonded to the surface. A bond here is a distance within about 0.4 Å of the sum of two covalent radii.", "scale": "The calculation gives only differences, so each functional is made to match one measured line of each element, which no shift depends on: Br 3d5/2 at 77.36 eV in HBr gas (as given by Beach, 1985); N 1s at 405.52 eV in NH3 gas (as given by Jana and Herbert, 2023); Si 2p3/2 at 107.1 eV in SiH4 gas (our estimate from the 107.3 eV that Ozaki et al., 2016 give for Si 2p, which we take for the doublet's centre).", "known_errors": "Our lab check was on OH, water and small molecules on oxides, half of them on TiO₂. r²SCAN missed 14 measured shifts between two lines of one element in one sample by 0.30 eV on average, or 11% of their mean size (HSE06 by 0.31 eV and PBEsol by 0.29 eV), and by 1.1 at most, and had the right sign in 14 of the 14 of 0.2 eV or more. It missed 4 distances between lines of unlike elements by 0.34 eV on average, or 0.16% (HSE06 by 0.26 eV and PBEsol by 0.53 eV), and by 0.5 at most. That met our own marks. It had no case like this one, with such a species on this sort of substrate, so these values' errors may be larger. On the molecules by which we chose the PAW files, r²SCAN's shifts differed on average from those of all-electron PySCF, whose whole core relaxes, by 0.08 eV for Br (3%; 4 molecules; 0.01 eV in the final-state part alone), 0.04 eV for N (1%; 8 molecules; 0.02 eV in the final-state part alone) and 0.18 eV for Si (7%; 6 molecules; 0.11 eV in the final-state part alone). In tests on a few insulators and semiconductors, a line moved by 0.03 eV on average and 0.16 at most with the holes twice as far apart, at the same coverage (21 holes, in PBEsol); by 0.03 eV on average and 0.10 at most with a thicker slab (9 holes, in PBEsol); by 0.01 eV on average and 0.08 at most with a finer k-mesh (15 holes, in PBEsol); by 0.03 eV on average and 0.13 at most with a cutoff of 600 eV and exact projectors (9 holes, in r²SCAN). Between our thin slabs of one compound, the distance of the substrate's own lines from each other varies by up to about 0.4 eV (0.7 in SrTiO₃). No shift of a surface species from a free molecule was checked against measurements, and such a one also has the error of the face's vacuum level. The lines are for this coverage, and include the field of the species in the other cells. In three PBEsol tests outside metals, a quarter of the coverage moved a line by 0.14 to 0.37 eV, or 14 to 27% of the species' change to the vacuum level. A line also depends on its structure: bonds 0.02 Å shorter moved one molecule's Hf 4f by 0.22 eV.", "substrate": {"about": "Its own lines are of a hole on one atom near the clean slab's middle, which is only 5 Å under its outermost atoms, moved by their initial-state shifts to the mean of that element's atoms there.", "binding_energy_eV": {"Si 2p3/2": {"r²SCAN": 107.01, "HSE06": 107.09, "PBEsol": 106.86}, "N 1s": {"r²SCAN": 402.81, "HSE06": 402.91, "PBEsol": 402.93}}, "standard_deviation_of_those_atoms'_levels_in_r²SCAN_eV": {"Si": 0.25, "N": 0.38}, "electronic_permittivity_in_the_slab's_middle_in_r²SCAN": 4.1, "change_of_the_vacuum_level_from_the_clean_face's_in_r²SCAN_eV": 1.26}, "lines": [{"line": "Br 3d5/2", "atom": "Br1", "which_is": "Br (which has no bond to the surface)", "atoms_like_it_with_itself": 1, "hydrogen_bonds": ["accepted from N, 2.22 Å from the H", "accepted from N, 1.98 Å from the H"], "height_over_the_clean_face's_outermost_heavy_atom_ang": 0.8, "binding_energy_eV": {"r²SCAN": 71.99, "HSE06": 71.94, "PBEsol": 72.11}, "shifts": [{"from": "free HBr's Br bonded to H", "eV": {"r²SCAN": -5.37, "HSE06": -5.42, "PBEsol": -5.25}, "initial-state_part_in_r²SCAN_eV": -3.24, "final-state_part_in_r²SCAN_eV": -2.13}], "in_r²SCAN": {"bader_charge_without_and_with_the_hole_e": [-0.71, 0.08], "species'_gain_of_bader_electrons_with_the_hole": 0.21, "correction_for_the_hole's_images_already_included_eV": 2.64}}, {"line": "N 1s", "atom": "N2", "which_is": "surface N bonded to 2 H and 2 Si", "atoms_like_it_with_itself": 1, "bond_lengths_ang": {"H": [1.02, 1.1], "Si": [1.82, 1.84]}, "hydrogen_bonds": ["donated to Br, 1.98 Å from the H"], "height_over_the_clean_face's_outermost_heavy_atom_ang": -0.8, "binding_energy_eV": {"r²SCAN": 404.57, "HSE06": 404.63, "PBEsol": 404.55}, "shifts": [{"from": "the substrate's own line", "eV": {"r²SCAN": 1.76, "HSE06": 1.72, "PBEsol": 1.62}, "initial-state_part_in_r²SCAN_eV": 1.36, "final-state_part_in_r²SCAN_eV": 0.4}], "in_r²SCAN": {"bader_charge_without_and_with_the_hole_e": [-1.82, -1.53], "correction_for_the_hole's_images_already_included_eV": 2.37}}], "agreement_of_the_functionals": {"shifts_whose_sign_they_agree_on": 2, "shifts_whose_sign_they_disagree_on": 0, "their_mean_span": "0.15 eV, or 4% of the shifts' mean size"}, "clean_face's_top_atoms'_binding_energies_in_r²SCAN_eV": ["N bonded to H and 2 Si, 1.8 Å deep: 403.38", "N bonded to 3 Si, 3.1 Å deep: 402.11", "N bonded to 3 Si, 2.1 Å deep: 403.18"], "structure": {"about": "In Å, with z along the outward normal. The atoms with lines are numbered, and the rest of the species and the slab's nearest atoms follow.", "cell_ang": [[10.728, 0.0, 0.0], [0.593, 10.854, 0.0], [0.0, 0.0, 20.0]], "atoms": ["Br1 0.00 0.00 0.00", "N2 1.91 -1.77 -1.60", "H 2.11 -2.63 -1.10", "H 1.39 -1.08 -0.92", "Si 3.18 -1.06 -2.69", "Si 0.90 -1.89 -3.13", "H -1.35 0.53 -1.68", "N 1.95 -0.73 -3.83", "N 1.40 -3.39 -3.76", "N 4.04 -2.44 -3.35", "N 3.91 0.42 -2.17", "N -0.75 -1.60 -3.17", "N -1.80 0.75 -2.60", "Si 2.99 -3.38 -4.40", "F 2.43 2.30 -0.82"]}, "run_times": ["the ground state of a slab in VASP, in PBEsol and then r²SCAN and then HSE06, with its answer to a field (97 atoms): 692 s on 16 vCPUs (AMD EPYC).", "a core hole of a slab in VASP, in PBEsol and then r²SCAN and then HSE06, 2 runs (97 atoms): 247 to 319 s each on 16 vCPUs (AMD EPYC, Intel Xeon)."]}